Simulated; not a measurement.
{"formula": "HfCoGa", "space_group": "P-62m", "property": "a calculation that gave no result", "of": {"calculation": "magnetocrystalline anisotropy", "settings": {"functional": "r2SCAN", "self-consistent": false}}, "method": {"name": "magnetocrystalline anisotropy, for the crystal as relaxed in r²SCAN", "program": "dft"}, "notes": ["The remaining notes are on the crystal's structure and ground state.", "r²SCAN can give a metal moments that are too large, or that the real one lacks, and can choose the wrong order."], "caution": "The crystal's structure or ground state is in some doubt; see the notes after the results.", "structure": {"cell": {"a": 6.967, "c": 3.228}, "sites": [["Hf", "3f", 0.398, 0, 0], ["Co", "1a", 0, 0, 0], ["Co", "2d", "1/3", "2/3", 0.5], ["Ga", "3g", 0.7329, 0, 0.5]], "relaxed_in": "r²SCAN", "starting_structure": "a calculated one from the Materials Project"}, "ground_state": {"method": "r²SCAN", "program": "dft", "energy_above_hull_meV_per_atom": 0, "magnetic_order": "ferrimagnetic", "kind_of_order_is_decided_in_this_method": false}, "notes_on_the_results": {"notes": ["The anisotropy is not settled, since the spins' response to spin–orbit coupling comes out unstable. An unstable response may be the method's fault, or the calculated collinear order may be no minimum.", "The remaining notes are on the crystal's structure and ground state.", "The magnetic order is undecided, since most of the net moment is that of Co spins, alone or in chains or layers, on which the other spins' couplings largely cancel, and no order was obtained that differs only in that these alternate."]}, "run_times": {"this_calculation": ["r²SCAN single point with force-theorem magnetic anisotropy, stopped by an error, 3 runs (9 atoms, 324 k-points, spin-polarised): 58 to 92 s each on 16 vCPUs (AMD EPYC), summing to 3.5 min."]}}